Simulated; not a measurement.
{"formula": "Rb2KIrO6", "space_group": "Fm-3m", "property": "band gap", "method": {"name": "HSE06, without phonons or spin–orbit coupling, but for the values that name the coupling", "program": "dft", "known_error": "We have no test on such crystals, and in our tests on nine compounds of Pd, Pt or Ir without moments, none an oxide, fluoride or chloride, HSE06 missed the measured gap by 0.3 eV on average, either way."}, "notes": ["In our tests on eight semiconductors of Ru or Ir, HSE06's gaps were 0.3 eV wider than measured on average, and r²SCAN's were the nearer in six.", "The change that spin–orbit coupling makes to the gap is from HSE06 made self-consistent with it."], "structure": {"cell": {"a": 8.841}, "sites": [["Rb", "8c", 0.25, 0.25, 0.25], ["K", "4a", 0, 0, 0], ["Ir", "4b", 0.5, 0.5, 0.5], ["O", "24e", 0.2924, 0, 0]], "relaxed_in": "r²SCAN", "starting_structure": "a calculated one from the Alexandria database"}, "values": {"band_gap_eV": 1.45, "gap_type": "indirect, but nearly direct", "valence_top_at": "Γ", "conduction_bottom_at": "X", "least_direct_gap_eV": 1.47, "least_direct_gap_at": "X", "band_gap_with_spin_orbit_eV": 1.39, "least_direct_gap_with_spin_orbit_eV": 1.41}, "ground_state": {"method": "r²SCAN", "program": "dft", "energy_above_hull_meV_per_atom": 72, "band_gap_eV": 0.64, "band_gap_with_spin_orbit_eV": 0.58, "magnetic_order": "none"}, "run_times": {"this_property": ["HSE06 single point with band energies, 2 runs (10 atoms): 7 s (3×3×3 k-mesh, bands at 1 k-point) and 13 s (5×5×5 k-mesh, bands at 3 k-points) on 16 vCPUs (Intel Xeon).", "HSE06+SOC single point with band energies (10 atoms, 3×3×3 k-mesh, bands at 1 k-point): 39 s on 16 vCPUs (Intel Xeon).", "Together these used 16 vCPU-minutes."]}}